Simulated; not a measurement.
{"formula": "RbKSn2Br6", "space_group": "R3", "property": "spin–orbit splittings at the band edges", "method": {"name": "r²SCAN with spin–orbit coupling", "program": "dft", "known_error": "In our tests on 11 semiconductors with no atom heavier than tellurium, r²SCAN's split-off energies were typically 5% under the measured ones (in Carrier and Wei, arXiv:cond-mat/0403409), while its gaps are usually too narrow, and its spin splittings have had only one test against measurement (Sakano et al., arXiv:1205.3005)."}, "notes": ["The bands, and so the gap, were made self-consistent with spin–orbit coupling, with no atom moved.", "Coordinates of k are in the reciprocal axes of the conventional cell.", "The remaining notes are on the crystal's structure and ground state.", "The gap of a halide in r²SCAN+rVV10 is typically 25 to 35% too narrow, by our tests.", "With spin–orbit coupling a gap in r²SCAN+rVV10 is usually too narrow, so it needn't be nearer the real one than the gap without."], "caution": "The crystal's structure or ground state is in some doubt; see the notes after the results.", "values": {"r²SCAN_gap_without_the_coupling_eV": 2.44, "r²SCAN_gap_with_the_coupling_eV": 2.17, "valence_top_at": "near k = (0.02, 0.02, 0)", "conduction_bottom_at": "near k = (0.1, −0.04, 0.02)", "valence_spin_splitting_meV": 29, "valence_spin_splitting_coefficient_α_eV_Å": 0.46, "conduction_spin_splitting_meV": 160, "conduction_spin_splitting_coefficient_α_eV_Å": 1.1}, "structure": {"cell": {"a": 8.309, "c": 18.324}, "sites": [["Rb", "3a", 0, 0, 0], ["K", "3a", 0, 0, 0.4858], ["Sn", "3a", 0, 0, 0.2558], ["Sn", "3a", 0, 0, 0.7592], ["Br", "9b", 0.0433, 0.4124, 0.5139], ["Br", "9b", 0.0399, 0.6139, 0.0115]], "relaxed_in": "r²SCAN+rVV10", "starting_structure": "a calculated one from the Alexandria database"}, "ground_state": {"method": "r²SCAN+rVV10", "program": "dft", "energy_above_hull_meV_per_atom": 40, "magnetic_order": "none"}, "notes_on_the_results": {"notes": ["Without the coupling, neither edge is a threefold level that lies clear of the other bands, so no split-off energy is given.", "Spins at the valence edge: the band's two branches lie 29 meV apart. The edge lies 0.032 Å⁻¹ from Γ, where time reversal makes them meet, and 6.5 meV higher than the band there. Near Γ they part by 2αk, with a linear coefficient α of 0.46 eV Å across [0 0 1] and next to nothing along it. The spins circle round the point at right angles to k, in Rashba's pattern. Their component along any one axis makes up at most 50% of their squared length, with each direction of k weighted by its splitting squared. Rashba's pattern makes up 99% of the spins' squared length, with the same weights.", "Spins at the conduction edge: the band's two branches lie 159 meV apart. The edge lies 0.080 Å⁻¹ from Γ, where time reversal makes them meet, and 45 meV lower than the band there. Near Γ they part by 2αk, with a linear coefficient α of 1.10 eV Å across [0 0 1] and 0.41 along it. The spins keep mostly to one axis, along [0 0 1]. Their component along it makes up 93% of their squared length, with each direction of k weighted by its splitting squared. But the spin–orbit field that splits the branches keeps less to one axis than the spins do, since they follow it more fully along some axes than along others. The field's share, which is the largest α² over the sum of α² along α's three principal axes, is 47%, and counts as the overall share. Rashba's pattern makes up 7% of the spins' squared length, with the same weights.", "The remaining notes are on the crystal's structure and ground state.", "The crystal's relaxation moved far from the starting structure."]}, "run_times": {"this_property": ["r²SCAN single point, 2 runs (10 atoms): 11 s (3×3×3 k-mesh) and 24 s (5×5×5 k-mesh) on 4 vCPUs (Intel Xeon).", "r²SCAN single point with band energies, 4 runs (10 atoms, 3×3×3 k-mesh): from 11 s (bands at 4 k-points) to 29 s (bands at 46 k-points) on 4 vCPUs (Intel Xeon), summing to 70 s.", "r²SCAN+SOC single point with band energies (10 atoms, 3×3×3 k-mesh, with a search for the band edges over many further k-points): 29 s on 16 vCPUs (Intel Xeon).", "Together these used 15 vCPU-minutes."]}}